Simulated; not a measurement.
{"series": "on several surfaces: first AlMe₃ monomer binds at X–H and loses Me as CH₄; and in this step NH₃ replaces the grafted group's Me with NH₂, releasing CH₄, helped by one NH₃ from the gas, which passes the proton on", "what_changes": "the surface", "about": "These values are gathered from the members' own records, and the series may have further members that aren't given here. A pair of members is compared in the methods that have both. The methods disagree on it if two put it in opposite orders, each by more than any stated margin, and it's otherwise too close to tell if one is within that margin. Signs are counted likewise. A percentage is null where the mean size is within the margin. Agreement between methods doesn't show that they're right.", "quantities": [{"quantity": "the barrier from the lowest earlier minimum on the surface to the saddle, in eV", "methods_and_checks": ["Plane-wave PAW DFT on slabs in the DFT code, with no zero-point terms. A learned potential proposed the structures, r²SCAN+rVV10 converged them, and any other method is a single point on those. This sort of step missed our check against measurements. Against 4 measured apparent activation energies, of silanes with silica's OH and of water with Al–CH₃, with zero-point terms added, r²SCAN+rVV10 was off by 0.27 eV on average (31% of their mean size), and too low in 2. On the same structures the error was 0.26 eV (30%) in HSE06-D3(BJ), 0.28 eV (33%) in rev-vdW-DF2, 0.48 eV (56%) in RPBE. Of 5 differences over 0.3 eV between those cases, r²SCAN+rVV10 had the right sign in 3, and was off by 0.45 eV (55%) on average. One reference was measured in supercritical CO₂, and one is our slope through two measured rates. No barrier of a metal precursor, or on a nitride, was checked. As a rough test of energies, one molecule's ligand exchanges in r²SCAN+rVV10 released this share of a whole cycle's measured heat, which includes the film's condensation: 72% for Al₂O₃. RPBE has no dispersion term, so can put a state that dispersion binds, as it does a large adsorbed molecule, far too high. The methods' agreement is therefore also counted without it."], "members": [{"member": "AlN(10-10), with one NH₂ on each top Al and one H on each top N", "note": "Its own record lists a doubt.", "r²SCAN+rVV10": 1.98, "HSE06-D3(BJ)": 2.16, "rev-vdW-DF2": 1.9, "RPBE": 1.49, "ωB97M-V": 2.26}, {"member": "β-Si₃N₄(0001) with 6.0 NH₂ and 6.0 NH per nm²", "note": "Its own record lists a doubt.", "r²SCAN+rVV10": 1.53, "HSE06-D3(BJ)": 1.6, "rev-vdW-DF2": 1.38, "RPBE": 1.27, "ωB97M-V": 1.9}], "agreement": {"margin": 0.03, "all methods but RPBE": {"on_each_member's_sign": {"agree": 2, "disagree": 0}, "on_each_pair's_order": {"agree": 1, "disagree": 0}}, "all methods": {"on_each_member's_sign": {"agree": 2, "disagree": 0}, "on_each_pair's_order": {"agree": 1, "disagree": 0}}, "HSE06-D3(BJ) against r²SCAN+rVV10": {"on_each_member's_sign": {"agree": 2, "disagree": 0}, "on_each_pair's_order": {"agree": 1, "disagree": 0}, "mean_difference": 0.125, "mean_absolute_difference_as_percent_of_the_mean_size": 7.1, "mean_absolute_difference_in_changes_between_members_as_percent_of_their_mean_size": 24.4}, "rev-vdW-DF2 against r²SCAN+rVV10": {"on_each_member's_sign": {"agree": 2, "disagree": 0}, "on_each_pair's_order": {"agree": 1, "disagree": 0}, "mean_difference": -0.115, "mean_absolute_difference_as_percent_of_the_mean_size": 6.6, "mean_absolute_difference_in_changes_between_members_as_percent_of_their_mean_size": 15.6}, "ωB97M-V against r²SCAN+rVV10": {"on_each_member's_sign": {"agree": 2, "disagree": 0}, "on_each_pair's_order": {"agree": 1, "disagree": 0}, "mean_difference": 0.325, "mean_absolute_difference_as_percent_of_the_mean_size": 18.5, "mean_absolute_difference_in_changes_between_members_as_percent_of_their_mean_size": 20.0}, "RPBE against r²SCAN+rVV10": {"on_each_member's_sign": {"agree": 2, "disagree": 0}, "on_each_pair's_order": {"agree": 1, "disagree": 0}, "mean_difference": -0.375, "mean_absolute_difference_as_percent_of_the_mean_size": 21.4, "mean_absolute_difference_in_changes_between_members_as_percent_of_their_mean_size": 51.1}}}, {"quantity": "the largest rise on the whole way from the reactants to the products, any desorption included, in eV", "methods_and_checks": ["Plane-wave PAW DFT on slabs in the DFT code, with no zero-point terms. A learned potential proposed the structures, r²SCAN+rVV10 converged them, and any other method is a single point on those. This sort of step missed our check against measurements. Against 4 measured apparent activation energies, of silanes with silica's OH and of water with Al–CH₃, with zero-point terms added, r²SCAN+rVV10 was off by 0.27 eV on average (31% of their mean size), and too low in 2. On the same structures the error was 0.26 eV (30%) in HSE06-D3(BJ), 0.28 eV (33%) in rev-vdW-DF2, 0.48 eV (56%) in RPBE. Of 5 differences over 0.3 eV between those cases, r²SCAN+rVV10 had the right sign in 3, and was off by 0.45 eV (55%) on average. One reference was measured in supercritical CO₂, and one is our slope through two measured rates. No barrier of a metal precursor, or on a nitride, was checked. As a rough test of energies, one molecule's ligand exchanges in r²SCAN+rVV10 released this share of a whole cycle's measured heat, which includes the film's condensation: 72% for Al₂O₃. RPBE has no dispersion term, so can put a state that dispersion binds, as it does a large adsorbed molecule, far too high. The methods' agreement is therefore also counted without it."], "members": [{"member": "AlN(10-10), with one NH₂ on each top Al and one H on each top N", "note": "Its own record lists a doubt.", "r²SCAN+rVV10": 1.98, "HSE06-D3(BJ)": 2.16, "rev-vdW-DF2": 1.9, "RPBE": 1.49, "ωB97M-V": 2.26}, {"member": "β-Si₃N₄(0001) with 6.0 NH₂ and 6.0 NH per nm²", "note": "Its own record lists a doubt.", "r²SCAN+rVV10": 1.53, "HSE06-D3(BJ)": 1.6, "rev-vdW-DF2": 1.38, "RPBE": 1.27, "ωB97M-V": 1.9}], "agreement": {"margin": 0.03, "all methods but RPBE": {"on_each_member's_sign": {"agree": 2, "disagree": 0}, "on_each_pair's_order": {"agree": 1, "disagree": 0}}, "all methods": {"on_each_member's_sign": {"agree": 2, "disagree": 0}, "on_each_pair's_order": {"agree": 1, "disagree": 0}}, "HSE06-D3(BJ) against r²SCAN+rVV10": {"on_each_member's_sign": {"agree": 2, "disagree": 0}, "on_each_pair's_order": {"agree": 1, "disagree": 0}, "mean_difference": 0.125, "mean_absolute_difference_as_percent_of_the_mean_size": 7.1, "mean_absolute_difference_in_changes_between_members_as_percent_of_their_mean_size": 24.4}, "rev-vdW-DF2 against r²SCAN+rVV10": {"on_each_member's_sign": {"agree": 2, "disagree": 0}, "on_each_pair's_order": {"agree": 1, "disagree": 0}, "mean_difference": -0.115, "mean_absolute_difference_as_percent_of_the_mean_size": 6.6, "mean_absolute_difference_in_changes_between_members_as_percent_of_their_mean_size": 15.6}, "ωB97M-V against r²SCAN+rVV10": {"on_each_member's_sign": {"agree": 2, "disagree": 0}, "on_each_pair's_order": {"agree": 1, "disagree": 0}, "mean_difference": 0.325, "mean_absolute_difference_as_percent_of_the_mean_size": 18.5, "mean_absolute_difference_in_changes_between_members_as_percent_of_their_mean_size": 20.0}, "RPBE against r²SCAN+rVV10": {"on_each_member's_sign": {"agree": 2, "disagree": 0}, "on_each_pair's_order": {"agree": 1, "disagree": 0}, "mean_difference": -0.375, "mean_absolute_difference_as_percent_of_the_mean_size": 21.4, "mean_absolute_difference_in_changes_between_members_as_percent_of_their_mean_size": 51.1}}}, {"quantity": "the saddle's energy from the gas, in eV", "methods_and_checks": ["Plane-wave PAW DFT on slabs in the DFT code, with no zero-point terms. A learned potential proposed the structures, r²SCAN+rVV10 converged them, and any other method is a single point on those. This sort of step missed our check against measurements. Against 4 measured apparent activation energies, of silanes with silica's OH and of water with Al–CH₃, with zero-point terms added, r²SCAN+rVV10 was off by 0.27 eV on average (31% of their mean size), and too low in 2. On the same structures the error was 0.26 eV (30%) in HSE06-D3(BJ), 0.28 eV (33%) in rev-vdW-DF2, 0.48 eV (56%) in RPBE. Of 5 differences over 0.3 eV between those cases, r²SCAN+rVV10 had the right sign in 3, and was off by 0.45 eV (55%) on average. One reference was measured in supercritical CO₂, and one is our slope through two measured rates. No barrier of a metal precursor, or on a nitride, was checked. As a rough test of energies, one molecule's ligand exchanges in r²SCAN+rVV10 released this share of a whole cycle's measured heat, which includes the film's condensation: 72% for Al₂O₃. RPBE has no dispersion term, so can put a state that dispersion binds, as it does a large adsorbed molecule, far too high. The methods' agreement is therefore also counted without it."], "members": [{"member": "AlN(10-10), with one NH₂ on each top Al and one H on each top N", "note": "Its own record lists a doubt.", "r²SCAN+rVV10": 1.18, "HSE06-D3(BJ)": 1.36, "rev-vdW-DF2": 1.19, "RPBE": 1.49, "ωB97M-V": 1.49}, {"member": "β-Si₃N₄(0001) with 6.0 NH₂ and 6.0 NH per nm²", "note": "Its own record lists a doubt.", "r²SCAN+rVV10": 0.76, "HSE06-D3(BJ)": 0.84, "rev-vdW-DF2": 0.67, "RPBE": 1.09, "ωB97M-V": 1.18}], "agreement": {"margin": 0.03, "all methods but RPBE": {"on_each_member's_sign": {"agree": 2, "disagree": 0}, "on_each_pair's_order": {"agree": 1, "disagree": 0}}, "all methods": {"on_each_member's_sign": {"agree": 2, "disagree": 0}, "on_each_pair's_order": {"agree": 1, "disagree": 0}}, "HSE06-D3(BJ) against r²SCAN+rVV10": {"on_each_member's_sign": {"agree": 2, "disagree": 0}, "on_each_pair's_order": {"agree": 1, "disagree": 0}, "mean_difference": 0.13, "mean_absolute_difference_as_percent_of_the_mean_size": 13.4, "mean_absolute_difference_in_changes_between_members_as_percent_of_their_mean_size": 23.8}, "rev-vdW-DF2 against r²SCAN+rVV10": {"on_each_member's_sign": {"agree": 2, "disagree": 0}, "on_each_pair's_order": {"agree": 1, "disagree": 0}, "mean_difference": -0.04, "mean_absolute_difference_as_percent_of_the_mean_size": 5.2, "mean_absolute_difference_in_changes_between_members_as_percent_of_their_mean_size": 23.8}, "ωB97M-V against r²SCAN+rVV10": {"on_each_member's_sign": {"agree": 2, "disagree": 0}, "on_each_pair's_order": {"agree": 1, "disagree": 0}, "mean_difference": 0.365, "mean_absolute_difference_as_percent_of_the_mean_size": 37.6, "mean_absolute_difference_in_changes_between_members_as_percent_of_their_mean_size": 26.2}, "RPBE against r²SCAN+rVV10": {"on_each_member's_sign": {"agree": 2, "disagree": 0}, "on_each_pair's_order": {"agree": 1, "disagree": 0}, "mean_difference": 0.32, "mean_absolute_difference_as_percent_of_the_mean_size": 33.0, "mean_absolute_difference_in_changes_between_members_as_percent_of_their_mean_size": 4.8}}}, {"quantity": "the adsorption energy, in eV", "methods_and_checks": ["Plane-wave PAW DFT on slabs in the DFT code, with no zero-point terms. A learned potential proposed the structures, r²SCAN+rVV10 converged them, and any other method is a single point on those. This sort of step missed our check against measurements. Against 4 measured apparent activation energies, of silanes with silica's OH and of water with Al–CH₃, with zero-point terms added, r²SCAN+rVV10 was off by 0.27 eV on average (31% of their mean size), and too low in 2. On the same structures the error was 0.26 eV (30%) in HSE06-D3(BJ), 0.28 eV (33%) in rev-vdW-DF2, 0.48 eV (56%) in RPBE. Of 5 differences over 0.3 eV between those cases, r²SCAN+rVV10 had the right sign in 3, and was off by 0.45 eV (55%) on average. One reference was measured in supercritical CO₂, and one is our slope through two measured rates. No barrier of a metal precursor, or on a nitride, was checked. As a rough test of energies, one molecule's ligand exchanges in r²SCAN+rVV10 released this share of a whole cycle's measured heat, which includes the film's condensation: 72% for Al₂O₃. RPBE has no dispersion term, so can put a state that dispersion binds, as it does a large adsorbed molecule, far too high. The methods' agreement is therefore also counted without it."], "members": [{"member": "AlN(10-10), with one NH₂ on each top Al and one H on each top N", "note": "Its own record lists a doubt.", "r²SCAN+rVV10": -0.8, "HSE06-D3(BJ)": -0.8, "rev-vdW-DF2": -0.71, "RPBE": 0.0, "ωB97M-V": -0.77}, {"member": "β-Si₃N₄(0001) with 6.0 NH₂ and 6.0 NH per nm²", "note": "Its own record lists a doubt.", "r²SCAN+rVV10": -0.76, "HSE06-D3(BJ)": -0.76, "rev-vdW-DF2": -0.71, "RPBE": -0.18, "ωB97M-V": -0.72}], "agreement": {"margin": 0.03, "all methods but RPBE": {"on_each_member's_sign": {"agree": 2, "disagree": 0}, "on_each_pair's_order": {"agree": 0, "disagree": 0, "too_close_to_tell": 1}}, "all methods": {"on_each_member's_sign": {"agree": 1, "disagree": 0, "too_close_to_tell": 1}, "on_each_pair's_order": {"agree": 0, "disagree": 1}}, "HSE06-D3(BJ) against r²SCAN+rVV10": {"on_each_member's_sign": {"agree": 2, "disagree": 0}, "on_each_pair's_order": {"agree": 1, "disagree": 0}, "mean_difference": 0.0, "mean_absolute_difference_as_percent_of_the_mean_size": 0.0, "mean_absolute_difference_in_changes_between_members_as_percent_of_their_mean_size": 0.0}, "rev-vdW-DF2 against r²SCAN+rVV10": {"on_each_member's_sign": {"agree": 2, "disagree": 0}, "on_each_pair's_order": {"agree": 0, "disagree": 0, "too_close_to_tell": 1}, "mean_difference": 0.07, "mean_absolute_difference_as_percent_of_the_mean_size": 9.0, "mean_absolute_difference_in_changes_between_members_as_percent_of_their_mean_size": 100.0}, "ωB97M-V against r²SCAN+rVV10": {"on_each_member's_sign": {"agree": 2, "disagree": 0}, "on_each_pair's_order": {"agree": 1, "disagree": 0}, "mean_difference": 0.035, "mean_absolute_difference_as_percent_of_the_mean_size": 4.5, "mean_absolute_difference_in_changes_between_members_as_percent_of_their_mean_size": 25.0}, "RPBE against r²SCAN+rVV10": {"on_each_member's_sign": {"agree": 1, "disagree": 0, "too_close_to_tell": 1}, "on_each_pair's_order": {"agree": 0, "disagree": 1}, "mean_difference": 0.69, "mean_absolute_difference_as_percent_of_the_mean_size": 88.5, "mean_absolute_difference_in_changes_between_members_as_percent_of_their_mean_size": 550.0}}}, {"quantity": "the reaction energy, in eV", "methods_and_checks": ["Plane-wave PAW DFT on slabs in the DFT code, with no zero-point terms. A learned potential proposed the structures, r²SCAN+rVV10 converged them, and any other method is a single point on those. This sort of step missed our check against measurements. Against 4 measured apparent activation energies, of silanes with silica's OH and of water with Al–CH₃, with zero-point terms added, r²SCAN+rVV10 was off by 0.27 eV on average (31% of their mean size), and too low in 2. On the same structures the error was 0.26 eV (30%) in HSE06-D3(BJ), 0.28 eV (33%) in rev-vdW-DF2, 0.48 eV (56%) in RPBE. Of 5 differences over 0.3 eV between those cases, r²SCAN+rVV10 had the right sign in 3, and was off by 0.45 eV (55%) on average. One reference was measured in supercritical CO₂, and one is our slope through two measured rates. No barrier of a metal precursor, or on a nitride, was checked. As a rough test of energies, one molecule's ligand exchanges in r²SCAN+rVV10 released this share of a whole cycle's measured heat, which includes the film's condensation: 72% for Al₂O₃. RPBE has no dispersion term, so can put a state that dispersion binds, as it does a large adsorbed molecule, far too high. The methods' agreement is therefore also counted without it."], "members": [{"member": "AlN(10-10), with one NH₂ on each top Al and one H on each top N", "note": "Its own record lists a doubt.", "r²SCAN+rVV10": -1.16, "HSE06-D3(BJ)": -1.1, "rev-vdW-DF2": -1.11, "RPBE": -1.06, "ωB97M-V": -1.1}, {"member": "β-Si₃N₄(0001) with 6.0 NH₂ and 6.0 NH per nm²", "note": "Its own record lists a doubt.", "r²SCAN+rVV10": -1.29, "HSE06-D3(BJ)": -1.21, "rev-vdW-DF2": -1.23, "RPBE": -1.21, "ωB97M-V": -1.21}], "agreement": {"margin": 0.03, "all methods but RPBE": {"on_each_member's_sign": {"agree": 2, "disagree": 0}, "on_each_pair's_order": {"agree": 1, "disagree": 0}}, "all methods": {"on_each_member's_sign": {"agree": 2, "disagree": 0}, "on_each_pair's_order": {"agree": 1, "disagree": 0}}, "HSE06-D3(BJ) against r²SCAN+rVV10": {"on_each_member's_sign": {"agree": 2, "disagree": 0}, "on_each_pair's_order": {"agree": 1, "disagree": 0}, "mean_difference": 0.07, "mean_absolute_difference_as_percent_of_the_mean_size": 5.7, "mean_absolute_difference_in_changes_between_members_as_percent_of_their_mean_size": 15.4}, "rev-vdW-DF2 against r²SCAN+rVV10": {"on_each_member's_sign": {"agree": 2, "disagree": 0}, "on_each_pair's_order": {"agree": 1, "disagree": 0}, "mean_difference": 0.055, "mean_absolute_difference_as_percent_of_the_mean_size": 4.5, "mean_absolute_difference_in_changes_between_members_as_percent_of_their_mean_size": 7.7}, "ωB97M-V against r²SCAN+rVV10": {"on_each_member's_sign": {"agree": 2, "disagree": 0}, "on_each_pair's_order": {"agree": 1, "disagree": 0}, "mean_difference": 0.07, "mean_absolute_difference_as_percent_of_the_mean_size": 5.7, "mean_absolute_difference_in_changes_between_members_as_percent_of_their_mean_size": 15.4}, "RPBE against r²SCAN+rVV10": {"on_each_member's_sign": {"agree": 2, "disagree": 0}, "on_each_pair's_order": {"agree": 1, "disagree": 0}, "mean_difference": 0.09, "mean_absolute_difference_as_percent_of_the_mean_size": 7.3, "mean_absolute_difference_in_changes_between_members_as_percent_of_their_mean_size": 15.4}}}]}